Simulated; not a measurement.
{"material": "HfO2 with Ba on 9.38% of the cation sites and compensating vacancies on 4.69% of the O sites, stress-free", "wanted": "its permittivity, stiffness and piezoelectric constants", "series": ["Fluorite oxides with 3 Ba on cation sites and 3 anion vacancies, in a cell of 32 formula units, stress-free: the host changes", "HfO2 with 3 X on cation sites and 3 anion vacancies, in a cell of 32 formula units, stress-free: the element X changes", "HfO2 with n Ba on cation sites and n anion vacancies, in a cell of 32 formula units, stress-free: the number n changes"], "method": "Plane-wave PAW DFT in our DFT code, at 0 K, in a neutral periodic cell of 32 formula units, Hf29Ba3O61, with a smooth cutoff centred at 570 eV (510 in HSE06). Structures were searched with the learned potential PET-MAD, and relaxed on the forces of r²SCAN+rVV10. The cations are in one fixed quasi-random arrangement. Vacancies and guest anions are on the lowest sites that a search of each stress-free phase found. The search for the tetragonal phase leans against forms in which Hf and Zr lose their eighth bond, so such a form can lie lower. The cell's edges are relaxed and its angles held, but for the monoclinic one. Values in r²SCAN, PBEsol, LDA and HSE06 are each relaxed again in that functional, on its own lattice. Gaps are between the last filled and the first empty level on four k-points that include Γ, after a search for lower electronic states. Optical permittivities and Born charges are by perturbation theory, on k-points that our DFT code refines. The ions' harmonic response, the stiffness and the Berry phases are by finite differences on the k-point (¼, ¼, ¼), and in HSE06 on those four points.", "definitions": "Permittivities are relative and at fixed strain, stiffnesses are at fixed field, and piezoelectric constants are the proper ones. All are those of one domain, with no part from moving walls, hopping defects or a change of phase. Axes 1, 2 and 3 are x, y and z, which lie along or near each cell's a, b and c. In the polar phase a is the long axis, and c points along the polarisation as counted from the fluorite structure. The tetragonal phase has a cell like the fluorite's, and its fourfold axis is that of its largest shift, which is usually a. d33f is along c, with the plane across it clamped. A mean is a third of the trace. The effective polar frequency is that at which one vibration with all the Born charges' strength would give the ions' part of the permittivity. The shifts are means along axis 3, for a field or a strain along it, and linearity is tested only there. Coordinations are Hoppe's effective ones.", "known_errors": ["Mean errors of r²SCAN+rVV10 against measurements at room temperature, with marks that were set beforehand: monoclinic and polar fluorites' static permittivity, 17% on 4 values (mark 25%); bulk yttria-stabilised zirconia's static permittivity, 21% on 4 values (mark 20%) and 44% on 1 change with doping, which misses; doped tetragonal and cubic films' static permittivity, 41% on 6 values (mark 25%), which misses; yttria-stabilised zirconia's optical permittivity, 9% on 1 value (mark 10%).", "For HfO2 and its alloys alone, the sizes were off by these amounts: static permittivity −31 to +145% (8 values).", "For ZrO2 and its alloys alone, the sizes were off by these amounts: static permittivity −11 to +27% (6 values); optical permittivity +9% (1 value).", "Laboratories differ by up to about half on these permittivities. Stiffnesses, piezoelectric constants, strained films and uncompensated vacancies weren't checked against measurements.", "Against denser k-meshes, in one or two doped cells, the semilocal permittivities, stiffnesses and e33 moved by 0.2% at most, and the shears' e by under 2%, but the one k-point splits tetragonal HfO2's two equal principal values by up to 6%.", "In 16 polar cells VASP, along our DFT code's patterns of shifts, differed on average by 2.9% in the ions' part of ε33, 3.7% in e33 and 0.6% in C33.", "In 3 doped hafnias, the standard deviation between two or three quasi-random arrangements was 0 to 2% in the monoclinic phase's mean static permittivity, 1 to 5% in the polar one's, 18 to 39% in the tetragonal one's and 7 to 43% in e33.", "In 5 doped zirconias, the standard deviation between two or three quasi-random arrangements was 0 to 1% in the monoclinic phase's mean static permittivity, 1 to 10% in the polar one's, 2 to 7% in the tetragonal one's and 3 to 32% in e33."], "doubts": ["Some of these results are doubtful; see the notes after them."], "phases": {"polar orthorhombic (Pca2₁)": {"mean_static_permittivity": {"r²SCAN+rVV10": 22.2, "r²SCAN": 23.4, "PBEsol": 23.7, "LDA": 22.0, "HSE06": 23.1}, "static_permittivity_11_22_33": {"r²SCAN+rVV10": [20.4, 22.9, 23.3], "r²SCAN": [21.3, 24.2, 24.6], "PBEsol": [21.7, 24.7, 24.5], "LDA": [20.4, 23.0, 22.7], "HSE06": [20.7, 23.8, 24.8]}, "mean_optical_permittivity": {"r²SCAN+rVV10": 4.67, "r²SCAN": 4.63, "PBEsol": 5.06, "LDA": 5.1, "HSE06": 4.33}, "e33_C_per_m2": {"r²SCAN+rVV10": -1.69, "r²SCAN": -1.72, "PBEsol": -1.65, "LDA": -1.65, "HSE06": -1.92}, "e31_C_per_m2": {"r²SCAN+rVV10": -1.63, "r²SCAN": -2.07, "PBEsol": -1.64, "LDA": -1.27, "HSE06": -2.39}, "e32_C_per_m2": {"r²SCAN+rVV10": -1.79, "r²SCAN": -1.88, "PBEsol": -1.74, "LDA": -1.62, "HSE06": -1.97}, "e15_C_per_m2": {"r²SCAN+rVV10": -0.22, "r²SCAN": -0.34, "PBEsol": -0.23, "LDA": -0.13, "HSE06": -0.42}, "e24_C_per_m2": {"r²SCAN+rVV10": 0.34, "r²SCAN": 0.3, "PBEsol": 0.36, "LDA": 0.41, "HSE06": 0.24}, "d33_pm_per_V": {"r²SCAN+rVV10": -3.6, "r²SCAN": -3.4, "PBEsol": -3.6, "LDA": -3.8, "HSE06": -4.4}, "d31_pm_per_V": {"r²SCAN+rVV10": -2.7, "r²SCAN": -5.2, "PBEsol": -3.1, "LDA": -1.2, "HSE06": -7.4}, "d32_pm_per_V": {"r²SCAN+rVV10": -3.6, "r²SCAN": -3.6, "PBEsol": -3.7, "LDA": -3.4, "HSE06": -3.4}, "d15_pm_per_V": {"r²SCAN+rVV10": -2.9, "r²SCAN": -5.2, "PBEsol": -3.4, "LDA": -1.6, "HSE06": -7.4}, "d24_pm_per_V": {"r²SCAN+rVV10": 4.0, "r²SCAN": 3.5, "PBEsol": 4.4, "LDA": 4.9, "HSE06": 2.4}, "d33f_pm_per_V": {"r²SCAN+rVV10": -5.6, "r²SCAN": -5.92, "PBEsol": -5.8, "LDA": -5.38, "HSE06": -6.91}, "C11_C22_C33_GPa": {"r²SCAN+rVV10": [323, 311, 308], "r²SCAN": [292, 305, 302], "PBEsol": [303, 298, 295], "LDA": [339, 316, 312], "HSE06": [271, 308, 300]}, "C23_C13_C12_GPa": {"r²SCAN+rVV10": [101, 99, 122], "r²SCAN": [96, 83, 106], "PBEsol": [98, 94, 116], "LDA": [109, 114, 136], "HSE06": [92, 68, 96]}, "C44_C55_C66_GPa": {"r²SCAN+rVV10": [81, 75, 103], "r²SCAN": [78, 67, 97], "PBEsol": [75, 69, 95], "LDA": [81, 79, 105], "HSE06": [78, 61, 94]}, "Hill_bulk_and_shear_moduli_GPa": {"r²SCAN+rVV10": [175, 92], "r²SCAN": [161, 87], "PBEsol": [166, 86], "LDA": [186, 92], "HSE06": [150, 86]}, "gap_eV": {"r²SCAN+rVV10": 3.97, "r²SCAN": 4.03, "PBEsol": 3.53, "LDA": 3.5, "HSE06": 5.12}, "lattice_constants_A": {"r²SCAN+rVV10": [5.281, 5.05, 5.133], "r²SCAN": [5.299, 5.067, 5.154], "PBEsol": [5.275, 5.053, 5.133], "LDA": [5.226, 5.008, 5.084], "HSE06": [5.299, 5.076, 5.158]}, "what_explains_them_in_r²SCAN+rVV10": {"volume_per_cation_site_A3": 34.22, "density_g_per_cm3": 9.954, "by_element": {"Ba": {"coordination": 6.1, "bond_A": 2.547, "bader_charge_e": 1.52, "mean_born_charge_e": 2.91, "shift_against_O_pm_per_MV_per_cm": 0.91, "shift_against_O_pm_per_percent_of_strain": -2.12}, "Hf": {"coordination": 6.4, "bond_A": 2.125, "bader_charge_e": 2.71, "mean_born_charge_e": 5.12, "shift_against_O_pm_per_MV_per_cm": 0.81, "shift_against_O_pm_per_percent_of_strain": -1.14}, "O": {"coordination": 3.2, "bond_A": 2.13, "bader_charge_e": -1.36, "mean_born_charge_e": -2.58}}, "largest_shear_stress_that_the_held_shape_leaves_GPa": 1.6, "anions'_mean_polar_shift_A": 0.283, "vacancies'_and_guest_anions'_sites": [{"what": "anion vacancy", "bonded_sites": ["Ba", "Hf", "Hf"], "nearest_dopant_A": 2.0, "nearest_vacancy_A": 2.8}, {"what": "anion vacancy", "bonded_sites": ["Ba", "Ba", "Hf", "Hf"], "nearest_dopant_A": 2.2, "nearest_vacancy_A": 2.8}, {"what": "anion vacancy", "bonded_sites": ["Ba", "Hf", "Hf"], "nearest_dopant_A": 2.0, "nearest_vacancy_A": 6.9}], "effective_polar_frequency_per_cm": 286, "ions'_part_of_the_permittivity_33": {"linear": 18.7, "between fields of ±1 MV/cm": 18.7}, "with_the_ions_clamped": {"e33_C_per_m2": 0.51, "C33_GPa": 402}, "ions'_part_of_e33_C_per_m2": {"linear": -2.2, "between strains of ±0.5%": -2.2}}}, "tetragonal (P4₂/nmc)": {"mean_static_permittivity": {"r²SCAN+rVV10": 29.5, "r²SCAN": 33.5, "PBEsol": 31.8, "LDA": 29.4, "HSE06": 33.5}, "static_permittivity's_principal_values": {"r²SCAN+rVV10": [23.7, 28.5, 36.4], "r²SCAN": [25.3, 31.6, 43.8], "PBEsol": [25.2, 30.5, 39.5], "LDA": [23.6, 27.5, 37.1], "HSE06": [24.8, 30.4, 45.3]}, "mean_optical_permittivity": {"r²SCAN+rVV10": 4.63, "r²SCAN": 4.6, "PBEsol": 5.02, "LDA": 5.06, "HSE06": 4.32}, "Hill_bulk_and_shear_moduli_GPa": {"r²SCAN+rVV10": [175, 60]}, "gap_eV": {"r²SCAN+rVV10": 4.65, "r²SCAN": 4.68, "PBEsol": 4.12, "LDA": 4.07, "HSE06": 5.83}, "lattice_constants_A": {"r²SCAN+rVV10": [5.15, 5.137, 5.177], "r²SCAN": [5.168, 5.15, 5.2], "PBEsol": [5.147, 5.134, 5.17], "LDA": [5.099, 5.092, 5.117], "HSE06": [5.166, 5.151, 5.197]}, "share_of_Hf_and_Zr_with_eight_bonds_of_those_that_vacancies_allow": {"r²SCAN+rVV10": 0.39, "r²SCAN": 0.33, "PBEsol": 0.39, "LDA": 0.39, "HSE06": 0.33}, "what_explains_them_in_r²SCAN+rVV10": {"volume_per_cation_site_A3": 34.24, "density_g_per_cm3": 9.947, "by_element": {"Ba": {"coordination": 7.6, "bond_A": 2.608, "bader_charge_e": 1.54, "mean_born_charge_e": 2.83, "shift_against_O_pm_per_MV_per_cm": 0.69}, "Hf": {"coordination": 6.5, "bond_A": 2.13, "bader_charge_e": 2.72, "mean_born_charge_e": 5.17, "shift_against_O_pm_per_MV_per_cm": 0.84}, "O": {"coordination": 3.2, "bond_A": 2.136, "bader_charge_e": -1.37, "mean_born_charge_e": -2.6}}, "largest_shear_stress_that_the_held_shape_leaves_GPa": 0.8, "anions'_mean_tetragonal_shift_along_a_b_c_A": [0.09, 0.04, 0.2], "vacancies'_and_guest_anions'_sites": [{"what": "anion vacancy", "bonded_sites": ["Ba", "Hf", "Hf", "Hf"], "nearest_dopant_A": 2.1, "nearest_vacancy_A": 5.8}, {"what": "anion vacancy", "bonded_sites": ["Hf", "Hf", "Hf", "Hf"], "nearest_dopant_A": 4.2, "nearest_vacancy_A": 5.8}, {"what": "anion vacancy", "bonded_sites": ["Ba", "Hf", "Hf", "Hf"], "nearest_dopant_A": 2.1, "nearest_vacancy_A": 6.5}], "effective_polar_frequency_per_cm": 241, "ions'_part_of_the_permittivity_33": {"linear": 19.9, "between fields of ±1 MV/cm": 19.9}}}, "monoclinic (P2₁/c)": {"mean_static_permittivity": {"r²SCAN+rVV10": 18.3, "r²SCAN": 19.0, "PBEsol": 19.5, "LDA": 18.3, "HSE06": 18.4}, "static_permittivity's_principal_values": {"r²SCAN+rVV10": [15.4, 19.2, 20.4], "r²SCAN": [16.0, 19.7, 21.4], "PBEsol": [16.4, 20.3, 21.8], "LDA": [15.4, 19.3, 20.2], "HSE06": [15.8, 18.8, 20.8]}, "mean_optical_permittivity": {"r²SCAN+rVV10": 4.52, "r²SCAN": 4.48, "PBEsol": 4.89, "LDA": 4.93, "HSE06": 4.19}, "Hill_bulk_and_shear_moduli_GPa": {"r²SCAN+rVV10": [158, 82]}, "gap_eV": {"r²SCAN+rVV10": 3.82, "r²SCAN": 3.9, "PBEsol": 3.35, "LDA": 3.28, "HSE06": 4.97}, "lattice_constants_A": {"r²SCAN+rVV10": [5.322, 5.109, 5.233], "r²SCAN": [5.356, 5.138, 5.233], "PBEsol": [5.328, 5.118, 5.225], "LDA": [5.267, 5.064, 5.191], "HSE06": [5.365, 5.155, 5.225]}, "what_explains_them_in_r²SCAN+rVV10": {"angles_deg": [90.0, 90.0, 97.9], "volume_per_cation_site_A3": 35.23, "density_g_per_cm3": 9.668, "by_element": {"Ba": {"coordination": 6.2, "bond_A": 2.564, "bader_charge_e": 1.54, "mean_born_charge_e": 2.87, "shift_against_O_pm_per_MV_per_cm": 0.68}, "Hf": {"coordination": 6.3, "bond_A": 2.118, "bader_charge_e": 2.7, "mean_born_charge_e": 5.08, "shift_against_O_pm_per_MV_per_cm": 0.58}, "O": {"coordination": 3.2, "bond_A": 2.122, "bader_charge_e": -1.36, "mean_born_charge_e": -2.56}}, "largest_shear_stress_that_the_held_shape_leaves_GPa": 0.2, "vacancies'_and_guest_anions'_sites": [{"what": "anion vacancy", "bonded_sites": ["Ba", "Hf", "Hf"], "nearest_dopant_A": 2.1, "nearest_vacancy_A": 5.1}, {"what": "anion vacancy", "bonded_sites": ["Ba", "Hf", "Hf"], "nearest_dopant_A": 2.0, "nearest_vacancy_A": 5.1}, {"what": "anion vacancy", "bonded_sites": ["Ba", "Hf", "Hf"], "nearest_dopant_A": 2.1, "nearest_vacancy_A": 6.3}], "effective_polar_frequency_per_cm": 319, "ions'_part_of_the_permittivity_33": {"linear": 14.9, "between fields of ±1 MV/cm": 14.9}}}}, "changes": {"from": "HfO2, stress-free", "the polar phase's mean static permittivity": {"r²SCAN+rVV10": 1.3, "r²SCAN": 1.8, "PBEsol": 1.4, "LDA": 0.9, "HSE06": 2.3, "methods_agree_on_the_sign": "yes"}, "the polar phase's e33, in C/m²": {"r²SCAN+rVV10": -0.29, "r²SCAN": -0.45, "PBEsol": -0.31, "LDA": -0.18, "HSE06": -0.62, "methods_agree_on_the_sign": "yes"}, "the polar phase's d33 with its plane clamped, in pm/V": {"r²SCAN+rVV10": -2.18, "r²SCAN": -2.82, "PBEsol": -2.38, "LDA": -1.74, "HSE06": -3.8, "methods_agree_on_the_sign": "yes"}, "the tetragonal phase's mean static permittivity": {"r²SCAN+rVV10": -50.1, "r²SCAN": -88.6, "PBEsol": -53.6, "LDA": -26.8, "HSE06": -47.8, "methods_agree_on_the_sign": "yes"}, "the monoclinic phase's mean static permittivity": {"r²SCAN+rVV10": 1.0, "r²SCAN": 1.4, "PBEsol": 1.3, "LDA": 0.8, "HSE06": 1.4, "methods_agree_on_the_sign": "yes"}}, "r²SCAN+rVV10_structure_of_the_polar_phase": {"cell_A": [[10.561, 0.0, 0.0], [0.0, 10.099, 0.0], [0.0, 0.0, 10.267]], "fractional_positions": {"Ba": "0.0046 0.0347 0.0011; 0.7491 0.4807 0.7466; 0.5115 0.5221 0.5089", "Hf": "0.9850 0.9912 0.5139; 0.0127 0.7548 0.7585; 0.0172 0.7565 0.2472; 0.9817 0.4802 0.9973; 0.9762 0.4953 0.4968; 0.0162 0.2579 0.7369; 0.0137 0.2713 0.2688; 0.7645 0.9820 0.7462; 0.7648 0.9806 0.2433; 0.7366 0.7597 0.9996; 0.7505 0.7723 0.4882; 0.7647 0.4916 0.2469; 0.7248 0.2538 0.0001; 0.7544 0.2221 0.4607; 0.4761 0.9923 0.0129; 0.4805 0.9906 0.5009; 0.5097 0.7746 0.7768; 0.5147 0.7593 0.2447; 0.4837 0.4916 0.9997; 0.5037 0.2367 0.7531; 0.5103 0.2604 0.2529; 0.2591 0.9820 0.7543; 0.2611 0.9863 0.2581; 0.2275 0.7503 0.0015; 0.2245 0.7559 0.5020; 0.2643 0.4925 0.7468; 0.2657 0.4922 0.2452; 0.2482 0.2659 0.9886; 0.2426 0.2624 0.5016", "O": "0.8624 0.8579 0.8725; 0.8830 0.8399 0.6257; 0.8765 0.8597 0.3740; 0.8742 0.8415 0.1332; 0.9412 0.5898 0.8343; 0.7972 0.5877 0.5334; 0.9313 0.5893 0.3135; 0.8104 0.5812 0.0630; 0.8854 0.3157 0.8870; 0.8870 0.3366 0.6042; 0.8692 0.3622 0.3697; 0.8831 0.3497 0.1297; 0.9346 0.0770 0.7512; 0.7960 0.0514 0.5503; 0.9112 0.1107 0.3404; 0.7952 0.0959 0.0849; 0.6086 0.9140 0.8842; 0.6241 0.8611 0.6245; 0.6167 0.8902 0.3773; 0.6281 0.8932 0.1269; 0.6741 0.6879 0.8255; 0.6737 0.6562 0.3217; 0.5621 0.6635 0.0647; 0.5915 0.3662 0.8822; 0.6336 0.3721 0.3727; 0.6294 0.3956 0.1251; 0.6834 0.1529 0.8179; 0.5765 0.1678 0.5731; 0.6652 0.1396 0.3098; 0.5507 0.1611 0.0735; 0.3643 0.8550 0.8873; 0.3843 0.8575 0.6348; 0.3668 0.8521 0.3858; 0.3812 0.8582 0.1329; 0.4424 0.5877 0.8094; 0.3024 0.5996 0.5799; 0.4237 0.5928 0.2905; 0.3108 0.5789 0.0582; 0.3635 0.3603 0.8718; 0.3802 0.3434 0.6321; 0.3599 0.3530 0.3655; 0.3835 0.3549 0.1209; 0.4175 0.0898 0.8352; 0.3220 0.0907 0.5778; 0.4239 0.0903 0.3281; 0.2923 0.0887 0.0739; 0.1261 0.8801 0.8711; 0.1311 0.8927 0.6269; 0.1119 0.8981 0.3795; 0.1422 0.8746 0.1368; 0.1838 0.6541 0.8237; 0.0550 0.6580 0.5745; 0.1803 0.6564 0.3282; 0.0704 0.6402 0.0807; 0.1211 0.3924 0.8740; 0.1341 0.3929 0.6234; 0.1159 0.4002 0.3773; 0.1277 0.3568 0.1206; 0.1720 0.1508 0.8299; 0.0769 0.1602 0.5567; 0.1694 0.1546 0.3097"}}, "notes_on_the_results": {"doubts": ["Of two searches for the stress-free polar phase, before any neutral vacancy was added, the less distorted cell was kept, which lay 13% of the way to another phase or variant. The other, at 27%, was 37 meV per formula unit lower in r²SCAN+rVV10.", "In every method the tetragonal cell has distorted with the cell's own period, and only 33 to 39% of the Hf and Zr that could have eight bonds keep them. That can halve its permittivity."]}, "run_times": ["one phase's search with PET-MAD, and its r²SCAN+rVV10 relaxations in our DFT code, 3 runs (93 atoms): 3,115 to 3,635 s each on 4 vCPUs (AMD EPYC).", "one phase's search with PET-MAD, and its r²SCAN+rVV10 relaxations in our DFT code, 3 runs (93 atoms): 4,776 to 7,681 s each on 8 vCPUs (AMD EPYC).", "r²SCAN+rVV10 relaxations and responses to fields and strains, for 3 phases, in our DFT code (93 atoms): 2,721 s on 16 vCPUs (AMD EPYC).", "the phases relaxed again in r²SCAN, in our DFT code, with steps from PET-MAD (93 atoms): 200 s on 8 vCPUs (AMD EPYC).", "r²SCAN relaxations and responses to fields and strains, for 3 phases, in our DFT code (93 atoms): 1,489 s on 16 vCPUs (AMD EPYC).", "the phases relaxed again in PBEsol, in our DFT code, with steps from PET-MAD (93 atoms): 116 s on 8 vCPUs (AMD EPYC).", "PBEsol relaxations and responses to fields and strains, for 3 phases, in our DFT code (93 atoms): 998 s on 16 vCPUs (AMD EPYC).", "the phases relaxed again in LDA, in our DFT code, with steps from PET-MAD (93 atoms): 166 s on 8 vCPUs (AMD EPYC).", "LDA relaxations and responses to fields and strains, for 3 phases, in our DFT code (93 atoms): 956 s on 16 vCPUs (AMD EPYC).", "HSE06 relaxations and responses to fields and strains, for 3 phases, in our DFT code (93 atoms): 479 s on one H200."]}